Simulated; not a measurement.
{"formula": "La2FeAlO6", "space_group": "R-3", "property": "a calculation that gave no result", "of": {"calculation": "the vibrations' shifts with pressure"}, "method": {"name": "the vibrations' shifts with pressure, for the crystal as relaxed in r²SCAN+U (U = 2.5 eV on Fe)", "program": "dft"}, "notes": ["The remaining notes are on the crystal's structure and ground state.", "In our tests on oxides, the gap in r²SCAN with a U missed measured ones by 0.5 eV on average, and was about as often too wide as too narrow.", "r²SCAN+U can choose the wrong magnetic order, or give one to a crystal that really has none."], "caution": "Some of these results are doubtful; see the notes after them.", "structure": {"cell": {"a": 5.491, "c": 13.294}, "sites": [["La", "6c", 0, 0, 0.2504], ["Fe", "3a", 0, 0, 0], ["Al", "3b", 0, 0, 0.5], ["O", "18f", 0.01, 0.4496, 0.2481]], "relaxed_in": "r²SCAN+U (U = 2.5 eV on Fe)", "starting_structure": "a calculated one, made by putting other elements into a structure from the Materials Project or the Crystallography Open Database and relaxing it with the learned potential PET-OMat"}, "ground_state": {"method": "r²SCAN+U", "program": "dft", "energy_above_hull_meV_per_atom": 21, "magnetic_order": "antiferromagnetic"}, "notes_on_the_results": {"notes": ["No shifts with pressure are given, since the cell's shape doesn't follow smoothly."]}, "run_times": {"this_calculation": ["r²SCAN+U relaxation in a fixed cell, 11 runs (20 atoms, 168 k-points, spin-polarised): from 54 s (4 steps) to 1.9 min (11 steps) on 16 vCPUs (AMD EPYC), summing to 14 min."]}}